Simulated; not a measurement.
{"formula": "MnCO3", "space_group": "R-3c", "property": "orbital make-up of the electronic states", "method": {"name": "r²SCAN+U (U = 1.7 eV on Mn), with Löwdin's projections of the states", "program": "our DFT code", "known_error": "In our tests on eleven compounds of Cr to Ni, VASP's U, which acts on other orbitals than our DFT code's, gave the d states 1 to 9 points more of the valence edge, in one made the lowest empty state another band's, and moved the d states' centre up by up to 0.4 eV and the anion's p down by up to 0.6 in the five where those were compared, while another choice of orbitals often changes a share by 10 to 60% of itself."}, "notes": ["Our DFT code projects the states on free atoms' orbitals, made orthogonal by Löwdin's method, and our own script averages over energy, so counts and shares are approximate.", "A shell's centre is the mean energy of the middle 80% of its filled states, over all its element's atoms, and its marks are the means around their 10% and 90% points. Its count includes its share of the bonds, so a formally empty shell has one too.", "What a shell has below the lowest energy that is counted, as in the 2s bands of N, O and F, is left out, so its count can be short.", "Energies are from the valence-band top, and states are counted down to −12 eV. A shell may have gaps between its marks, so its centre is a mean and needn't be a level. Weight in a distant band can pull a mark far out, and the centre too.", "The U lowers the filled states of the shell that it acts on and raises the empty ones, so these figures depend on its size.", "The shares of the highest filled and the lowest empty state are means over any states that are degenerate with them. Those within 0.3 eV can differ, since a flatter band nearby can outweigh that state.", "The rest of the states lies in shells that aren't named, such as most elements' outer s, or in no orbital, as between the atoms. Most metals' empty p shells aren't projected on, so their neighbours' counts and shares take in part of that weight.", "The remaining notes are on the crystal's structure and ground state.", "In our tests on oxides of divalent Mn or Ni, the gap in r²SCAN with a U was mostly too narrow, by up to 1.8 eV.", "r²SCAN+U can choose the wrong magnetic order, or give one to a crystal that really has none."], "structure": {"cell": {"a": 4.788, "c": 15.629}, "sites": [["Mn", "6b", 0, 0, 0], ["C", "6a", 0, 0, 0.25], ["O", "18e", 0.2686, 0, 0.25]], "relaxed_in": "r²SCAN+U (U = 1.7 eV on Mn)", "starting_structure": "a measured one from the Crystallography Open Database"}, "values": {"filled_shells": {"Mn 3d": {"electrons_per_atom": 5.2, "centre_eV": -2.08, "lower_mark_eV": -4.6, "upper_mark_eV": -0.2}, "C 2p": {"electrons_per_atom": 1.4, "centre_eV": -7.17, "lower_mark_eV": -7.8, "upper_mark_eV": -5.2}, "O 2p": {"electrons_per_atom": 4.9, "centre_eV": -4.37, "lower_mark_eV": -8.3, "upper_mark_eV": -1.3}}, "shares_within_0.3_eV_of_the_valence_band_top_percent": {"Mn 3d": 53, "O 2p": 43, "C 2p": 1, "the rest": 3}, "shares_within_0.3_eV_of_the_conduction_band_bottom_percent": {"C 2p": 35, "Mn 3d": 28, "O 2p": 17, "the rest": 20}, "shares_of_the_highest_filled_state_percent": {"O 2p": 56, "Mn 3d": 41, "C 2p": 1, "the rest": 2}, "shares_of_the_lowest_empty_state_percent": {"Mn 3d": 35, "C 2p": 35, "O 2p": 13, "the rest": 16}}, "ground_state": {"method": "r²SCAN+U", "program": "our DFT code", "energy_above_hull_meV_per_atom": 0, "magnetic_order": "antiferromagnetic"}, "run_times": {"this_property": ["Our DFT code, r²SCAN+U single point with density of states (10 atoms, 6×6×6 k-mesh, 14×14×14 k-mesh for the density of states, spin-polarised): 40 s on 16 vCPUs (Intel Xeon)."]}}